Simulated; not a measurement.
{"material": "amorphous SiO₂/largely crystalline HfO₂ with an oxide layer of 50% Ga and 50% Tc", "family": "dipole layers between amorphous silica and largely crystalline hafnia", "design": {"dopant": "Ga", "codopant": "Tc", "share": 50}, "added_cations_1e14_per_cm2": {"Ga": 3.63, "Tc": 3.63}, "method": "Learned potentials made this structure. NEP89 quenched the two films, and PET-MAD relaxed them, and then, with every mass set to 25 u, melted the middle of the stack at 5000 K, held it at 3200 K for 4.5 ps, cooled it to 1400 K in 9 ps and then to 100 K, and relaxed it. r²SCAN at 500 eV (PAW, Γ point, dipole correction) then relaxed it for up to 12 steps, towards 0.12 eV/Å. Atoms tagged 0 stayed where the potentials put them, and those tagged 2 moved as one body. The undoped stacks' and crystalline oxides' values were calculated beforehand in the DFT code, with the same PAW files. A threshold shift is the vacuum step of a blank, which is the same stack with a layer of HfO₂, less this stack's. In trials with Tc alone, no chain of bonds joined the silica to the hafnia in 8 of 11 cells. The shift of such a cell is that of two separate faces with the oxide between them, and not of a bonded gate stack.", "check_against_measurements": "This method missed its check: for six elements, differences between mean shifts were 0.32 V off, where 0.25 was allowed and predicting no change gives 0.44. That supports a large change's direction, and not its size. The other quantities are unchecked. No measured shift was compared for Ga. No measured shift was compared for Tc.", "limits": "There is no silicon channel, gate metal or fixed charge, and the layer was put at the interface by hand. The potentials have no explicit long-range electrostatics. PET-MAD's energies favour large dipoles more than r²SCAN's do, so it probably exaggerates differences between layers. The slab's free faces can set its gap. The melt's height is fixed by an assumed volume for each oxide, which the added thickness mostly repeats.", "note": "This is one small glass. Its step scatters from glass to glass by 0.6 to 1.2 V, depending on the layer, so only the mean of many is a prediction. A state's shares are as the DFT code divides it among the atoms, and another division would give other shares.", "zero_of_the_shifts": "The blank only adds HfO₂ to HfO₂, which should shift nothing, yet its vacuum step lies 0.26 ± 0.05 V from that of the stack with no layer, for an unknown cause. So the zero of these shifts is unsure by about that much, and those from the blank were mostly more negative than the measured ones. This layer's mean shift is negative from the blank and positive from the stack with no layer, so the calculation doesn't show which way it moves a threshold.", "threshold_shift_of_all_cells_V": {"mean": -0.066, "standard_error": 0.079, "cells": 108, "mean_from_the_stack_with_no_layer": 0.228}, "left_out_of_the_mean_because": "the gap was under 0.2 eV", "r2SCAN": {"vacuum_step_hafnia_less_silica_eV": -0.954, "slab_gap_eV": 0.051, "highest_filled_state_shares": {"Si": 0.0, "O": 0.94, "Hf": 0.05, "Ga": 0.01, "Tc": 0.0}, "lowest_empty_state_shares": {"Si": 0.02, "O": 0.47, "Hf": 0.0, "Ga": 0.0, "Tc": 0.5}, "threshold_shift_V": -1.448, "largest_force_left_eV_per_angstrom": 0.365, "dopants": {"Ga": {"effective_coordination_number": 4.42, "oxygen_bond_angstrom": 1.877, "share_of_its_oxygens_on_Si": 0.18, "share_of_its_oxygens_on_Hf": 0.71}, "Tc": {"effective_coordination_number": 4.13, "oxygen_bond_angstrom": 1.744, "share_of_its_oxygens_on_Si": 0.22, "share_of_its_oxygens_on_Hf": 0.33}}, "Si_O_Si_bridges": 44, "oxygens_on_one_Si": 8, "O_O_bonds": 0}, "structure_from_the_learned_potentials": {"cell_angstrom": [10.5, 10.5, 30.0], "elements": "Si O O O O O Si Si Si O O Si O O O O Si O Si O O Si Si O O O Si O O Si O O Si Si O Si O Si O O Si Si Si O O O O O Si O O O O O O O O O Si O O O Si O Si O Si O O O Si O Hf Hf Hf O O O O O O O O O O O O Hf Hf Hf O O Hf Hf Hf O Hf Hf O Hf Hf O O O O O Hf O O O Hf Hf O Hf O O O Hf O Hf O O O O O O O O Hf O O O O O O Hf Hf Hf O Hf O O O O Ga O O O O O Tc O O O O Ga O Ga Tc Ga O O O O O O Tc Tc O O O O", "tags": "1110001011101001010110000001010001111000110010010101001010110110100101012222112221122111111211222121212111221111211122122111122222122121222111221111111111111111111111111111", "positions_angstrom": [[9.13, 6.097, 11.116], [9.162, 5.378, 9.669], [2.033, 9.32, 11.236], [1.648, 9.165, 5.473], [3.771, 7.743, 5.095], [7.476, 1.032, 5.736], [10.067, 3.422, 12.452], [8.667, 5.42, 8.149], [5.504, 7.536, 13.158], [9.481, 1.877, 12.112], [3.179, 4.838, 11.635], [5.131, 8.196, 5.882], [10.269, 9.75, 12.506], [7.151, 5.95, 8.029], [3.136, 3.356, 7.038], [6.581, 8.622, 12.614], [9.757, 3.975, 6.126], [6.22, 6.888, 14.474], [4.71, 3.02, 7.01], [5.517, 3.822, 11.073], [1.946, 4.248, 9.275], [0.182, 9.459, 6.089], [2.316, 7.725, 5.791], [6.136, 0.165, 7.758], [9.752, 8.157, 5.751], [8.655, 4.036, 7.315], [6.038, 0.501, 6.198], [3.505, 7.643, 9.747], [9.465, 2.635, 5.321], [2.325, 3.745, 10.796], [4.958, 1.707, 6.072], [1.26, 6.576, 5.372], [10.224, 6.617, 5.936], [3.427, 9.12, 10.403], [6.597, 4.648, 21.025], [4.949, 2.586, 10.165], [9.324, 7.705, 13.976], [5.891, 5.716, 7.04], [1.317, 1.88, 8.34], [0.708, 3.971, 6.844], [5.614, 10.426, 9.277], [4.74, 4.841, 12.142], [0.189, 0.71, 8.498], [9.818, 6.382, 7.508], [8.212, 10.09, 11.169], [0.458, 9.828, 7.664], [9.933, 0.17, 5.373], [5.789, 1.191, 10.313], [9.016, 1.282, 6.089], [0.952, 3.434, 11.572], [6.062, 6.858, 5.866], [10.408, 0.461, 10.062], [9.345, 1.273, 7.71], [4.539, 5.926, 7.932], [7.688, 8.197, 16.489], [2.402, 7.455, 7.401], [7.952, 7.252, 10.978], [9.585, 5.311, 5.198], [9.611, 0.353, 11.492], [3.36, 2.474, 10.58], [4.741, 8.423, 7.452], [3.974, 10.179, 9.32], [10.403, 8.155, 12.872], [5.104, 2.772, 8.554], [7.298, 8.749, 11.16], [5.697, 9.625, 5.375], [1.774, 3.389, 7.909], [9.104, 4.726, 12.031], [5.662, 4.224, 6.44], [4.974, 4.454, 13.679], [3.788, 7.325, 8.208], [6.307, 9.086, 9.902], [4.51, 4.376, 24.465], [8.01, 9.629, 24.484], [6.26, 1.712, 23.369], [8.01, 0.597, 23.091], [2.818, 7.108, 21.305], [6.747, 0.518, 17.636], [6.262, 8.334, 24.853], [4.511, 3.123, 22.881], [8.014, 8.378, 22.898], [8.151, 1.823, 19.312], [8.131, 6.724, 19.242], [6.258, 5.523, 24.898], [6.257, 0.278, 24.905], [6.38, 10.113, 15.208], [6.22, 2.063, 21.098], [9.915, 5.966, 18.703], [2.966, 5.793, 19.741], [5.85, 4.864, 15.479], [6.198, 7.153, 21.212], [4.51, 0.596, 23.083], [6.61, 0.358, 19.836], [7.555, 2.551, 17.412], [4.51, 9.63, 24.48], [1.01, 0.597, 23.084], [1.01, 4.378, 24.471], [7.873, 8.257, 20.725], [4.512, 8.376, 22.897], [6.201, 5.848, 19.158], [8.009, 4.376, 24.469], [4.568, 4.441, 19.526], [2.76, 0.28, 24.901], [9.905, 4.439, 20.129], [6.202, 3.076, 16.125], [0.338, 9.698, 15.491], [2.762, 6.966, 23.378], [9.757, 3.084, 24.844], [4.898, 8.817, 16.913], [3.706, 4.188, 16.27], [2.577, 0.531, 19.634], [1.117, 8.267, 20.825], [9.763, 8.336, 24.854], [4.7, 8.644, 20.681], [10.082, 5.315, 16.918], [9.773, 2.025, 21.278], [8.011, 5.852, 23.085], [9.759, 1.715, 23.373], [1.177, 6.799, 19.352], [9.762, 6.967, 23.379], [2.762, 5.525, 24.898], [2.633, 1.814, 21.198], [9.103, 2.689, 16.385], [0.675, 9.962, 19.876], [4.576, 0.036, 19.548], [2.761, 3.084, 24.836], [1.006, 3.124, 22.887], [9.761, 0.279, 24.905], [2.76, 1.713, 23.367], [8.01, 3.124, 22.884], [7.504, 4.149, 18.681], [9.76, 5.524, 24.899], [1.012, 5.849, 23.085], [2.474, 4.493, 21.109], [1.01, 8.375, 22.897], [8.115, 3.415, 20.62], [1.01, 9.631, 24.48], [6.261, 6.967, 23.377], [6.259, 3.082, 24.838], [1.044, 3.191, 20.778], [7.941, 5.21, 15.209], [8.556, 10.069, 20.255], [4.512, 5.849, 23.08], [2.76, 8.337, 24.851], [8.013, 7.041, 14.98], [4.315, 9.21, 11.775], [6.284, 9.72, 21.432], [10.309, 8.076, 17.636], [2.007, 10.014, 17.652], [2.748, 0.125, 13.809], [6.428, 9.439, 16.741], [0.933, 1.906, 19.215], [5.828, 5.815, 17.216], [9.714, 0.301, 17.709], [2.821, 9.492, 20.91], [5.042, 3.583, 21.09], [6.53, 8.852, 19.101], [9.538, 4.223, 15.525], [2.634, 3.295, 17.254], [9.846, 0.812, 19.709], [10.353, 7.064, 11.64], [9.764, 7.456, 21.23], [4.456, 7.085, 19.291], [4.078, 8.059, 13.853], [5.239, 6.403, 12.02], [1.474, 2.63, 16.254], [0.371, 9.635, 17.159], [2.848, 9.188, 13.01], [3.47, 2.021, 18.07], [10.354, 3.67, 14.006], [1.45, 8.046, 13.458], [1.899, 4.438, 18.401]]}, "structure_after_r2SCAN": {"cell_angstrom": [10.5, 10.5, 30.0], "elements": "Si O O O O O Si Si Si O O Si O O O O Si O Si O O Si Si O O O Si O O Si O O Si Si O Si O Si O O Si Si Si O O O O O Si O O O O O O O O O Si O O O Si O Si O Si O O O Si O Hf Hf Hf O O O O O O O O O O O O Hf Hf Hf O O Hf Hf Hf O Hf Hf O Hf Hf O O O O O Hf O O O Hf Hf O Hf O O O Hf O Hf O O O O O O O O Hf O O O O O O Hf Hf Hf O Hf O O O O Ga O O O O O Tc O O O O Ga O Ga Tc Ga O O O O O O Tc Tc O O O O", "tags": "1110001011101001010110000001010001111000110010010101001010110110100101012222112221122111111211222121212111221111211122122111122222122121222111221111111111111111111111111111", "positions_angstrom": [[9.166, 5.979, 11.092], [9.168, 5.272, 9.651], [2.077, 9.179, 11.278], [1.648, 9.165, 5.473], [3.771, 7.743, 5.095], [7.476, 1.032, 5.736], [10.104, 3.266, 12.381], [8.667, 5.42, 8.149], [5.686, 7.241, 13.15], [9.448, 1.746, 12.069], [3.163, 4.675, 11.686], [5.131, 8.196, 5.882], [10.279, 9.603, 12.447], [7.151, 5.95, 8.029], [3.136, 3.356, 7.038], [6.521, 8.472, 12.534], [9.757, 3.975, 6.126], [6.454, 6.55, 14.361], [4.71, 3.02, 7.01], [5.525, 3.697, 11.068], [1.995, 4.242, 9.268], [0.182, 9.459, 6.089], [2.316, 7.725, 5.791], [6.136, 0.165, 7.758], [9.752, 8.157, 5.751], [8.655, 4.036, 7.315], [6.038, 0.501, 6.198], [3.56, 7.635, 9.763], [9.465, 2.635, 5.321], [2.333, 3.635, 10.759], [4.958, 1.707, 6.072], [1.26, 6.576, 5.372], [10.224, 6.617, 5.936], [3.438, 9.115, 10.386], [6.933, 4.053, 20.93], [4.952, 2.498, 10.138], [9.416, 7.438, 13.829], [5.891, 5.716, 7.04], [1.317, 1.88, 8.34], [0.708, 3.971, 6.844], [5.622, 10.367, 9.253], [4.736, 4.654, 12.156], [0.189, 0.71, 8.498], [9.818, 6.382, 7.508], [8.212, 9.957, 11.132], [0.458, 9.828, 7.664], [9.933, 0.17, 5.373], [5.805, 1.115, 10.292], [9.016, 1.282, 6.089], [0.928, 3.257, 11.422], [6.062, 6.858, 5.866], [10.423, 0.38, 10.049], [9.345, 1.273, 7.71], [4.539, 5.926, 7.932], [8.066, 7.48, 16.495], [2.402, 7.455, 7.401], [7.975, 7.138, 10.972], [9.585, 5.311, 5.198], [9.605, 0.235, 11.459], [3.362, 2.366, 10.53], [4.741, 8.423, 7.452], [3.966, 10.169, 9.304], [10.429, 8.008, 12.749], [5.104, 2.772, 8.554], [7.293, 8.627, 11.105], [5.697, 9.625, 5.375], [1.774, 3.389, 7.909], [9.168, 4.62, 12.021], [5.662, 4.224, 6.44], [4.999, 4.23, 13.665], [3.788, 7.325, 8.208], [6.287, 9.0, 9.864], [4.875, 3.779, 24.312], [8.375, 9.031, 24.33], [6.625, 1.114, 23.215], [8.375, -0.001, 22.938], [3.199, 6.568, 21.148], [6.893, 0.098, 17.609], [6.627, 7.737, 24.699], [4.876, 2.526, 22.727], [8.379, 7.781, 22.745], [8.536, 1.286, 19.172], [8.445, 6.155, 19.128], [6.623, 4.926, 24.745], [6.622, -0.32, 24.751], [7.135, 9.653, 15.374], [6.554, 1.462, 20.952], [10.253, 5.451, 18.62], [3.317, 5.226, 19.604], [6.093, 4.396, 15.407], [6.559, 6.567, 21.008], [4.875, -0.002, 22.93], [6.956, -0.162, 19.686], [7.774, 1.965, 17.259], [4.875, 9.033, 24.327], [1.375, -0.0, 22.931], [1.375, 3.78, 24.317], [8.251, 7.692, 20.589], [4.877, 7.778, 22.744], [6.54, 5.255, 19.072], [8.374, 3.778, 24.316], [4.901, 3.857, 19.403], [3.125, -0.317, 24.748], [10.242, 3.892, 20.012], [6.463, 2.608, 15.957], [0.643, 9.088, 15.416], [3.127, 6.369, 23.224], [10.122, 2.487, 24.69], [5.272, 8.228, 16.608], [3.945, 3.636, 16.246], [2.929, -0.057, 19.501], [1.467, 7.701, 20.678], [10.128, 7.739, 24.701], [4.945, 8.05, 20.607], [10.37, 4.786, 16.842], [10.155, 1.456, 21.123], [8.376, 5.254, 22.932], [10.124, 1.117, 23.219], [1.555, 6.237, 19.213], [10.127, 6.37, 23.225], [3.127, 4.927, 24.745], [3.022, 1.274, 21.023], [9.323, 2.155, 16.218], [1.006, 9.356, 19.664], [4.906, -0.646, 19.443], [3.126, 2.487, 24.683], [1.37, 2.527, 22.733], [10.126, -0.318, 24.752], [3.125, 1.116, 23.214], [8.375, 2.527, 22.73], [7.759, 3.551, 18.572], [10.125, 4.927, 24.745], [1.377, 5.252, 22.931], [2.815, 3.971, 20.999], [1.376, 7.777, 22.743], [8.488, 2.856, 20.479], [1.375, 9.034, 24.326], [6.626, 6.369, 23.224], [6.624, 2.485, 24.684], [1.419, 2.639, 20.621], [8.153, 4.754, 15.06], [8.894, 9.517, 20.123], [4.876, 5.252, 22.926], [3.125, 7.739, 24.697], [8.261, 6.581, 14.909], [4.323, 9.332, 11.777], [6.641, 9.042, 21.177], [10.638, 7.52, 17.594], [2.363, 9.437, 17.505], [2.788, -0.2, 13.896], [6.837, 8.78, 16.812], [1.303, 1.322, 19.065], [6.09, 5.289, 17.127], [10.049, -0.241, 17.578], [3.106, 8.969, 20.862], [5.381, 2.992, 20.956], [7.04, 8.381, 18.689], [9.722, 3.748, 15.481], [2.9, 2.678, 17.189], [10.189, 0.256, 19.563], [10.424, 6.958, 11.491], [10.121, 6.88, 21.058], [4.806, 6.552, 19.168], [4.246, 7.886, 13.8], [5.244, 6.212, 11.993], [1.749, 2.034, 16.168], [0.703, 9.071, 17.085], [2.989, 8.928, 13.015], [3.801, 1.412, 17.946], [10.536, 3.438, 13.897], [1.529, 7.921, 13.314], [2.183, 3.799, 18.382]]}, "run_times": ["melt and quench of 2 cells with the learned potential PET-MAD, 64 runs (172 atoms): 3,094 to 6,171 s each on 4 vCPUs (AMD EPYC, Intel Xeon).", "r²SCAN relaxation, 128 runs (172 atoms): 133 to 1,219 s each on 16 vCPUs (AMD EPYC, Intel Xeon).", "HSE06 single point, 4 runs (172 atoms): 680 to 1,584 s each on 16 vCPUs (AMD EPYC, Intel Xeon)."]}